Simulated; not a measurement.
{"formula": "RbMnCl3·2H2O", "space_group": "P-1", "property": "surface energy and band edges", "of": {"face": "(0 1 1)", "termination": "Rb, with Cl at 0.19 Å beneath it as cut"}, "method": {"name": "r²SCAN+U (U = 1.7 eV on Mn) on a slab, with HSE06 for the band edges that are marked so", "program": "dft", "known_error": "Magnets with a gap are untested, and on ten faces of other crystals ionisation energies were on average 0.8 eV too low in r²SCAN and 0.4 eV off in HSE06, and up to 1.7 and 1.1 too low. No slab in those tests had a U."}, "notes": ["The slab was started in the crystal's magnetic order, and no other was tried at the face.", "The moments are sizes, for each element's outermost atoms, however deep those lie. Each is within a sphere whose radius is about 0.4 of its atom's shortest bond, so a change in that bond at the face changes the value by that alone.", "The cut breaks 7.9 Rb–Cl (3.35 to 3.57 Å) and 2.6 Mn–Cl (2.63 Å) bonds per nm², for the two new faces together.", "With a U, the d or f electrons at a face may have several states, and no other was sought.", "The slab is bare and stoichiometric. A learned potential (PET-OMat) chose its cut and starting positions, from which r²SCAN+U relaxed it, with its middle held. A reconstruction may have been missed.", "The remaining notes are on the crystal's structure and ground state.", "In our tests on five chlorides and bromides, the gap in r²SCAN with a U was up to 1.5 eV too narrow.", "r²SCAN+U can choose the wrong magnetic order, or give one to a crystal that really has none."], "caution": "Some of these results are doubtful; see the notes after them.", "structure": {"cell": {"a": 6.579, "b": 7.024, "c": 8.997, "alpha": 91.91, "beta": 108.27, "gamma": 113.06}, "sites": [["Rb", "2i", 0.24, 0.0642, 0.3291], ["Mn", "2i", 0.4989, 0.3309, 0.8308], ["O", "2i", 0.2487, 0.7523, 0.999], ["O", "2i", 0.2439, 0.4251, 0.6701], ["H", "2i", 0.0866, 0.7164, 0.9907], ["H", "2i", 0.1239, 0.4544, 0.694], ["H", "2i", 0.2491, 0.4735, 0.5704], ["H", "2i", 0.2687, 0.8158, 0.9065], ["Cl", "2i", 0.2601, 0.5801, 0.3465], ["Cl", "2i", 0.2545, 0.2816, 0.0085], ["Cl", "2i", 0.2728, 0.9533, 0.693]], "relaxed_in": "r²SCAN+U (U = 1.7 eV on Mn)", "starting_structure": "a measured one from the Crystallography Open Database", "slab": {"atoms": 220, "thickness_A": 23.4, "surface_cell": {"a": 13.16, "b": 13.3, "gamma": 119.3}}}, "values": {"surface_energy_J_per_m2": 0.13, "ionisation_energy_eV": 6.19, "electron_affinity_eV": 1.6, "ionisation_energy_hse06_eV": 6.73, "electron_affinity_hse06_eV": 1.42, "gap_at_face_eV": 4.59, "tensile_surface_stress_averaged_over_directions_N_per_m": 0.2, "outer_atoms_move_out_from_slab_middle_A": {"Rb": -0.29}, "moment_within_spheres_of_topmost_atoms_μB": {"Mn": 4.2}, "their_moment_within_spheres_in_the_crystal_μB": {"Mn": 4.25}}, "ground_state": {"method": "r²SCAN+U", "program": "dft", "energy_above_hull_meV_per_atom": 0, "magnetic_order": "antiferromagnetic"}, "notes_on_the_results": {"notes": ["The face is weakly bound and r²SCAN+U lacks long-range dispersion forces, so its surface energy may be too low."]}, "run_times": {"this_property": ["The learned potential PET-OMat, first guess at the structure, which DFT may not use (44 atoms): 12 s on 4 vCPUs (AMD EPYC).", "The learned potential PET-OMat, screening and relaxations of candidate slabs, 5 runs: from 12 s (at most 96 atoms) to 27 min (at most 200 atoms, 10 faces) on 16 vCPUs (AMD EPYC), summing to 47 min.", "r²SCAN+U relaxation in a fixed cell, 8 runs (spin-polarised, cell with vacuum): from 2.3 min (88 atoms, 6 k-points, 7 steps) to 7.4 min (264 atoms, 2 k-points, 7 steps) on 16 vCPUs (AMD EPYC), summing to 37 min.", "r²SCAN+U single point, 15 runs (spin-polarised): from 15 s (44 atoms, 18 k-points) to 6.8 min (264 atoms, 4 k-points, cell with vacuum) on 16 vCPUs (AMD EPYC), summing to 32 min.", "r²SCAN+U single point with band energies, 6 runs (spin-polarised): from 13 s (44 atoms, 12 k-points, bands at 1 k-point) to 13 min (264 atoms, 4 k-points, bands at 10 k-points, cell with vacuum) on 16 vCPUs (AMD EPYC), summing to 38 min.", "HSE06 single point with band energies (44 atoms, 12 k-points, bands at 4 k-points, spin-polarised): 71 s on 32 vCPUs (AMD EPYC).", "HSE06 single point, 4 runs (spin-polarised, cell with vacuum): from 2.0 min (88 atoms, 2 k-points) to 6.3 min (176 atoms, 1 k-point) on 16 vCPUs (AMD EPYC), summing to 17 min.", "Together these used 47 vCPU-hours.", "These runs were for 4 cuts of its faces together."]}}